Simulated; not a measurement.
{"material": "amorphous SrTiO₃", "defect": "W in place of Ti", "method": "These results are calculated by density functional theory, in the hybrid HSE06 unless a key names another functional. The film is modelled by 6 periodic cells, with no surface, which were chosen from 8 for a low energy and a wide gap. First the learned potential PET-MAD-S 1.6 quenched them from the melt at about 60 K/ps, with springs to keep hot anions from pairing. r²SCAN then aged each by keeping whichever of over 100 local disturbances lowered it, and r²SCAN+rVV10 relaxed it to zero stress. Plain r²SCAN then relaxed its atoms once more. Each site is a random Ti atom of a cell. The film only relaxes about the defect, and isn't melted or annealed with it, so an impurity that was there during growth may be bonded otherwise. Our plane-wave PAW DFT code relaxed each charge at fixed volume and spin, first in r²SCAN (500 eV) from distorted starts and from the neighbouring charges' structures, and then in HSE06 (450 eV) from the best of those, at Γ. Spin–orbit coupling and zero-point motion are left out. Charged cells have Kumagai and Oba's correction, and vertical levels that of Gake et al., both in our own code, with the film's dielectric constants from perturbation theory in r²SCAN, at Γ in one to three of its cells.", "known_error": "In our tests, mostly on vacancies, H and main-group guests in oxides and nitrides, a site's thermodynamic level in HSE06 moved by 0.05 eV in VASP at the same structures (root mean square), by 0.2 in a cell four times as large, and by 0.2 with 60% more starts, which moved a mean of six sites by 0.1. Most hardly moved, and a few by 1 eV or more. Those starts moved HSE06's vertical levels by 0.4 eV, and formation energies in both HSE06 and r²SCAN by 0.2, apart from two sites in Si₃N₄. Where we compared them, HSE06's gaps of such cells lay from about 1.5 eV under measured ones (SiO₂ and AlN) to about 1 over (Nb₂O₅), so whether a level near an edge is in a real film's gap isn't settled.", "check_against_measurements": "In HSE06, eleven vertical levels in amorphous oxides were 0.9 eV from measured absorption, photoemission and detrapping energies (root mean square), which misses our bar of 0.6, though an absorption also has the attraction that these leave out. The error in a change was 1.2 eV, against 2.1 for predicting none. HSE06's thermodynamic levels in two silicate glasses failed against redox potentials in melts: under 80% of pairs were in order, and changes were worse than predicting none. A melt compensates each charge and these cells don't, and the errors follow the defect's charge, by about 1 eV for each unit.", "definitions": "A level is the Fermi level at which two relaxed charges are equal in energy, whatever barrier lies between them. A vertical level keeps the atoms of its first charge, and has no attraction between electron and hole. Each method's edges are its own highest filled and lowest empty levels of the same cell with nothing added. They can be tail states, and they and the film's own traps can lie on the miscoordinated atoms that a fast quench leaves. U is the level at which a charge gains an electron less that at which it loses one. It is given only at sites where every carrier is on or beside the defect, and the spin on the W changes in both steps with no bond between anions made or broken, so its mean needn't be the difference of the mean levels. A carrier counts as spread if under about half of it lies in a sphere of 15 atoms' volume. So small a cell can't hold a shallow, hydrogen-like state. A state with no unpaired electron is spin-restricted. Each method has its own state of each charge, which is the lowest that it found, except that one with a spread carrier has to be 0.7 eV lower to count, and one with a carrier trapped elsewhere 0.5 eV. Charges that weren't tried can be lower, as the film itself can trap further carriers. A bond is any contact within 0.45 Å of the covalent radii's sum that no third atom bridges at over 80°. Formation energies have the Fermi level at the method's own valence edge, and exchange atoms with bcc W and ω-Ti. They leave out what the glass itself gained, where undoing the defect shows a gain. If the W held all the change, its formal valence would be the charge plus 4. An atom's spin or share is that in its Voronoi cell.", "charges_tried": ["+2", "+1", "0", "−1"], "site": "4 of 6", "place_angstrom": [10.75, 6.55, 2.76], "bonds_of_the_Ti_that_was_there_in_r2scan": "O at 1.75, O at 1.88, O at 1.94, O at 1.98, O at 2.00 Å", "the_host_cells_atoms_by_number_of_bonds_in_r2scan": {"O": {"2": 1, "3": 5, "4": 33, "5": 22, "6": 2}, "Sr": {"6": 5, "7": 6, "8": 7, "9": 2, "11": 1}, "Ti": {"5": 8, "6": 13}}, "structure_before_relaxing_made_from_the_r2scan_host": {"lattice_angstrom": [[11.623, 0.086, 0.203], [0.08, 11.155, -0.234], [0.199, -0.234, 11.164]], "positions_angstrom": {"O1": [11.11, 8.14, 3.81], "O2": [3.4, 0.65, 3.55], "O3": [3.21, 3.46, 8.65], "O4": [3.97, 2.57, 1.75], "O5": [3.68, 6.94, 3.27], "O6": [11.49, 10.85, 5.06], "O7": [1.55, 6.43, 5.13], "O8": [6.95, 2.61, 6.33], "O9": [7.47, 6.14, 0.04], "O10": [7.49, 2.05, 10.64], "O11": [10.13, 10.28, 2.56], "O12": [7.24, 10.14, 2.81], "O13": [3.81, 10.5, 0.5], "O14": [6.5, 9.75, 10.36], "O15": [1.1, 6.54, 2.18], "O16": [7.29, 4.49, 8.95], "O17": [10.37, 5.46, 4.07], "O18": [10.84, 2.61, 5.48], "O19": [9.62, 5.87, 9.47], "O20": [6.92, 5.01, 4.86], "O21": [10.44, 7.16, 7.26], "O22": [8.85, 0.82, 4.83], "O23": [1.67, 3.46, 6.58], "O24": [8.97, 4.5, 6.59], "O25": [1.11, 10.82, 2.01], "O26": [4.11, 9.79, 8.97], "O27": [4.5, 1.27, 10.24], "O28": [3.69, 7.41, 7.59], "O29": [6.47, 0.23, 7.85], "O30": [5.44, 8.29, 1.17], "O31": [1.37, 2.44, 2.83], "O32": [5.07, 9.1, 5.41], "O33": [5.28, 3.84, 10.75], "O34": [1.53, -1.08, 10.09], "O35": [9.07, 6.86, 1.97], "O36": [2.56, 4.17, 11.43], "O37": [2.23, 0.94, 8.79], "O38": [6.06, 7.23, 9.67], "O39": [6.73, 4.07, 1.74], "O40": [2.04, 1.56, 0.28], "O41": [11.88, 12.34, 7.32], "O42": [1.95, 9.81, 7.21], "O43": [1.0, 7.49, 8.68], "O44": [10.41, 7.88, -0.2], "O45": [7.34, 1.69, 2.69], "O46": [6.11, 0.27, 5.12], "O47": [1.86, 9.1, 3.93], "O48": [3.98, 2.0, 6.27], "O49": [5.12, 4.59, 7.12], "O50": [0.36, 3.55, 9.21], "O51": [10.92, 9.75, 8.68], "O52": [8.57, 8.22, 9.12], "O53": [8.54, 11.24, 0.61], "O54": [9.89, 2.08, 2.1], "O55": [6.88, 7.75, 4.09], "O56": [3.34, 7.62, 10.31], "O57": [10.95, 5.43, 1.13], "O58": [10.36, 1.29, 10.52], "O59": [9.04, 1.12, 7.44], "O60": [7.16, 6.52, 7.28], "O61": [9.22, 3.81, 11.27], "O62": [7.91, 9.56, 5.97], "O63": [3.8, 4.24, 4.76], "Sr64": [2.61, 4.55, 2.73], "Sr65": [7.93, 8.8, 0.78], "Sr66": [4.36, 5.59, 9.25], "Sr67": [5.87, 0.79, 0.88], "Sr68": [6.24, 6.29, 2.4], "Sr69": [6.28, 8.84, 7.84], "Sr70": [0.44, 8.44, 6.09], "Sr71": [8.75, 7.08, 5.44], "Sr72": [4.78, 6.62, 5.5], "Sr73": [5.73, 2.47, 8.61], "Sr74": [0.3, 2.85, 11.68], "Sr75": [4.07, -0.26, 6.91], "Sr76": [9.58, 3.28, 8.81], "Sr77": [4.07, 9.48, 2.87], "Sr78": [11.09, 10.5, 0.31], "Sr79": [11.42, 5.0, 6.3], "Sr80": [5.34, 2.36, 4.06], "Sr81": [8.9, 3.42, 4.0], "Sr82": [13.21, 1.59, 5.3], "Sr83": [8.6, 10.82, 9.1], "Sr84": [1.09, 6.52, -0.32], "Ti85": [5.09, 8.64, 10.75], "Ti86": [7.66, 6.33, 9.13], "Ti87": [6.98, 4.16, 0.04], "Ti88": [10.41, 7.78, 8.99], "Ti89": [8.44, 0.3, 2.99], "Ti90": [7.17, 4.59, 6.58], "Ti91": [0.86, 10.81, 8.22], "Ti92": [10.32, 1.08, 6.12], "Ti93": [1.6, 2.68, 8.3], "Ti94": [11.67, 9.97, 3.46], "Ti95": [2.65, 8.35, 8.69], "Ti96": [6.72, 9.48, 4.64], "Ti97": [7.35, 0.8, 6.34], "Ti98": [3.55, 3.05, 0.04], "Ti99": [3.61, 3.7, 6.47], "Ti100": [8.92, 1.93, 0.59], "Ti101": [1.93, 7.31, 3.64], "Ti102": [9.43, 5.97, 0.23], "Ti103": [2.33, 1.12, 2.14], "Ti104": [3.28, 11.07, 10.12], "W105": [10.75, 6.55, 2.76]}}, "gap_in_hse06_ev": 4.8, "gap_in_r2scan_ev": 3.43, "levels": [{"charges": "+2/+1", "above_valence_edge_in_hse06_ev": 3.48, "below_conduction_edge_in_hse06_ev": 1.32, "above_valence_edge_in_r2scan_ev": 2.82}, {"charges": "+1/0", "above_valence_edge_in_hse06_ev": 3.8, "below_conduction_edge_in_hse06_ev": 0.99, "above_valence_edge_in_r2scan_ev": 3.02}, {"charges": "0/−1", "above_valence_edge_in_hse06_ev": 3.97, "below_conduction_edge_in_hse06_ev": 0.83, "above_valence_edge_in_r2scan_ev": 3.24, "notes_on_hse06": ["Here a carrier lies mainly on the film's atoms beyond the defect's first neighbours at charge −1, in a trap that the film has anyway or that the defect made."]}], "vertical_levels": [{"from_charge": "+2", "to_charge": "+1", "above_valence_edge_in_hse06_ev": 4.53, "below_conduction_edge_in_hse06_ev": 0.27}, {"from_charge": "+1", "to_charge": "+2", "above_valence_edge_in_hse06_ev": 2.24, "below_conduction_edge_in_hse06_ev": 2.56}, {"from_charge": "0", "to_charge": "+1", "above_valence_edge_in_hse06_ev": 2.41, "below_conduction_edge_in_hse06_ev": 2.39}], "u_by_charge_in_hse06_ev": {"+1": 0.32}, "states_in_hse06": [{"charge": "+2", "unpaired_electrons": 0, "lowest_of_the_charges_tried_at_fermi_levels": "below 3.48 eV", "formation_energy_in_r2scan_ev": -0.94, "correction_included_in_hse06_ev": 0.51, "bonds_of_the_added_W": "O at 1.83, O at 1.86, O at 1.87, O at 1.95, O at 1.98, O at 2.00 Å", "other_minima": [{"uncorrected_energy_over_this_in_hse06_ev": 0.43, "unpaired_electrons": 0}], "unpaired_electrons_tried_in_either_method": [0], "starts": {"HSE06": 2, "r²SCAN": 9}, "largest_force_ev_per_angstrom": 0.027, "relaxed_positions_of_atoms_that_moved_over_0.15_angstrom": {"O1": [10.71, 8.15, 4.15], "O3": [3.18, 3.33, 8.94], "O4": [3.94, 2.53, 1.6], "O5": [3.79, 6.82, 3.36], "O7": [1.7, 6.5, 5.49], "O8": [7.05, 2.58, 6.47], "O11": [10.13, 10.45, 2.61], "O15": [1.04, 6.19, 2.74], "O17": [10.25, 5.63, 4.07], "O19": [10.5, 6.42, 10.24], "O39": [6.9, 4.19, 1.65], "O43": [0.95, 7.54, 8.84], "O44": [11.54, 8.33, 1.78], "O47": [1.74, 8.88, 3.87], "O50": [0.32, 3.39, 9.15], "O52": [8.66, 7.97, 9.23], "O57": [10.97, 5.5, 1.37], "O59": [9.11, 0.91, 7.38], "O61": [9.33, 3.79, 11.14], "Sr64": [2.82, 4.48, 2.64], "Sr65": [7.76, 8.81, 0.78], "Sr66": [4.18, 5.59, 9.29], "Sr70": [0.37, 8.55, 6.0], "Sr72": [4.92, 6.6, 5.61], "Sr76": [9.61, 3.03, 8.71], "Sr77": [3.91, 9.49, 2.84], "Sr78": [11.2, 10.8, 0.44], "Sr84": [1.07, 6.74, -0.08], "Ti85": [4.96, 8.73, 10.8], "Ti86": [7.48, 6.44, 9.15], "Ti88": [10.64, 7.76, 8.85], "Ti92": [10.33, 0.97, 5.98], "Ti94": [11.69, 9.89, 3.27], "Ti98": [3.48, 3.11, -0.13], "Ti101": [2.1, 7.12, 3.91], "Ti102": [9.42, 5.79, 0.35], "Ti103": [2.42, 1.24, 2.1], "W105": [10.77, 6.87, 2.81]}}, {"charge": "+1", "unpaired_electrons": 1, "carriers": "on or beside the defect", "lowest_of_the_charges_tried_at_fermi_levels": "above 3.48 eV and below 3.80 eV", "formation_energy_in_r2scan_ev": 1.88, "correction_included_in_hse06_ev": 0.16, "bonds_of_the_added_W": "O at 1.83, O at 1.95, O at 1.97, O at 1.99, O at 2.02, O at 2.05 Å", "atoms_with_most_spin": [{"atom": "W105", "spin": 0.67}], "other_minima": [{"uncorrected_energy_over_this_in_hse06_ev": 0.2, "unpaired_electrons": 1}], "unpaired_electrons_tried_in_either_method": [1], "starts": {"HSE06": 3, "r²SCAN": 12}, "largest_force_ev_per_angstrom": 0.038, "relaxed_positions_of_atoms_that_moved_over_0.15_angstrom": {"O1": [10.75, 8.24, 4.2], "O5": [3.83, 6.84, 3.37], "O7": [1.69, 6.46, 5.43], "O8": [7.05, 2.58, 6.45], "O9": [7.56, 6.16, -0.1], "O11": [10.09, 10.48, 2.64], "O15": [1.16, 6.24, 2.62], "O16": [7.44, 4.53, 8.93], "O17": [10.33, 5.63, 4.1], "O19": [10.49, 6.52, 10.31], "O39": [6.93, 4.18, 1.61], "O43": [0.95, 7.56, 8.85], "O44": [11.45, 8.32, 1.75], "O47": [1.78, 8.91, 3.88], "O50": [0.31, 3.47, 9.08], "O52": [8.64, 7.98, 9.2], "O54": [9.93, 2.23, 1.99], "O57": [10.99, 5.43, 1.34], "O59": [9.1, 0.91, 7.4], "O61": [9.32, 3.8, 11.11], "Sr64": [2.76, 4.43, 2.72], "Sr66": [4.17, 5.56, 9.29], "Sr72": [4.9, 6.57, 5.62], "Sr76": [9.59, 3.04, 8.68], "Sr78": [11.18, 10.7, 0.47], "Sr84": [1.09, 6.72, -0.06], "Ti86": [7.47, 6.44, 9.12], "Ti88": [10.62, 7.78, 8.88], "Ti92": [10.3, 0.95, 5.99], "Ti94": [11.56, 9.77, 3.37], "Ti101": [2.12, 7.14, 3.87], "Ti102": [9.39, 5.81, 0.39], "W105": [10.81, 6.78, 2.77]}}, {"charge": "0", "unpaired_electrons": 0, "carriers": "on or beside the defect", "lowest_of_the_charges_tried_at_fermi_levels": "above 3.80 eV and below 3.97 eV", "formation_energy_in_r2scan_ev": 4.9, "bonds_of_the_added_W": "O at 1.86, O at 1.92, O at 1.95, O at 2.03, O at 2.07, O at 2.15 Å", "other_minima": [{"uncorrected_energy_over_this_in_hse06_ev": 0.02, "unpaired_electrons": 2, "carriers": "some trapped elsewhere in the film"}, {"uncorrected_energy_over_this_in_hse06_ev": 0.12, "unpaired_electrons": 0}], "unpaired_electrons_tried_in_either_method": [0, 2], "starts": {"HSE06": 3, "r²SCAN": 17}, "largest_force_ev_per_angstrom": 0.022, "relaxed_positions_of_atoms_that_moved_over_0.15_angstrom": {"O1": [10.73, 8.22, 4.2], "O5": [3.81, 6.87, 3.39], "O7": [1.66, 6.46, 5.45], "O11": [10.09, 10.46, 2.65], "O15": [1.17, 6.25, 2.63], "O16": [7.46, 4.52, 8.92], "O19": [10.47, 6.7, 10.47], "O21": [10.48, 7.03, 7.36], "O35": [8.82, 6.95, 2.1], "O39": [6.81, 4.18, 1.65], "O43": [0.95, 7.56, 8.84], "O44": [11.42, 8.3, 1.75], "O47": [1.75, 8.91, 3.9], "O50": [0.31, 3.48, 9.08], "O52": [8.61, 8.0, 9.2], "O57": [11.12, 5.34, 1.32], "O59": [9.09, 0.95, 7.42], "Sr64": [2.75, 4.44, 2.71], "Sr66": [4.17, 5.56, 9.29], "Sr72": [4.9, 6.58, 5.62], "Sr76": [9.58, 3.08, 8.74], "Sr78": [11.18, 10.71, 0.51], "Sr79": [11.45, 4.95, 6.15], "Sr84": [1.1, 6.7, -0.08], "Ti86": [7.48, 6.44, 9.17], "Ti88": [10.6, 7.79, 8.93], "Ti92": [10.29, 0.96, 6.0], "Ti94": [11.53, 9.71, 3.42], "Ti101": [2.09, 7.13, 3.89], "Ti102": [9.45, 5.9, 0.6], "W105": [10.76, 6.73, 2.64]}}, {"charge": "−1", "unpaired_electrons": 1, "carriers": "some trapped elsewhere in the film", "lowest_of_the_charges_tried_at_fermi_levels": "above 3.97 eV", "formation_energy_in_r2scan_ev": 8.14, "correction_included_in_hse06_ev": -0.02, "bonds_of_the_added_W": "O at 1.84, O at 1.93, O at 2.00, O at 2.04, O at 2.06, O at 2.07 Å", "atoms_with_most_spin": [{"atom": "Ti86", "spin": 0.83, "from_the_added_atom_angstrom": 5.4, "bonds": "O at 1.94, O at 2.04, O at 2.08, O at 2.11, O at 2.14, O at 2.22 Å"}], "other_minima": [{"uncorrected_energy_over_this_in_hse06_ev": 0.37, "unpaired_electrons": 3}, {"uncorrected_energy_over_this_in_hse06_ev": 0.5, "unpaired_electrons": 1, "carriers": "on or beside the defect"}, {"uncorrected_energy_over_this_in_hse06_ev": 0.79, "unpaired_electrons": 3, "carriers": "on or beside the defect"}], "unpaired_electrons_tried_in_either_method": [1, 3], "starts": {"HSE06": 5, "r²SCAN": 16}, "largest_force_ev_per_angstrom": 0.033, "relaxed_positions_of_atoms_that_moved_over_0.15_angstrom": {"O1": [11.24, 8.23, 3.6], "O7": [1.4, 6.51, 5.05], "O13": [3.71, 10.63, 0.59], "O17": [10.39, 5.57, 3.92], "O19": [9.91, 6.01, 9.67], "O21": [10.34, 7.2, 7.09], "O26": [4.04, 9.65, 9.07], "O28": [3.32, 7.24, 7.63], "O32": [5.14, 9.13, 5.76], "O35": [8.7, 6.71, 2.25], "O43": [0.72, 7.53, 8.83], "O44": [10.52, 7.74, 0.73], "O52": [8.68, 8.26, 9.28], "O55": [6.54, 7.83, 4.06], "O56": [3.18, 7.51, 10.32], "O57": [11.0, 5.15, 1.2], "O62": [7.98, 9.43, 5.87], "Sr69": [6.52, 8.85, 7.87], "Sr71": [8.61, 7.06, 5.15], "Sr74": [0.33, 2.64, 11.74], "Sr75": [4.09, -0.22, 7.11], "Sr78": [11.05, 10.29, 0.32], "Sr79": [11.4, 5.0, 6.14], "Sr84": [0.95, 6.2, -0.5], "Ti88": [10.41, 7.64, 8.79], "Ti95": [2.54, 8.3, 8.78], "Ti102": [9.38, 5.94, 0.52], "W105": [10.73, 6.6, 2.44]}}]}